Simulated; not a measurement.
{"formula": "LaOF", "space_group": "P4/nmm", "property": "point defect", "of": {"defect": "interstitial F"}, "method": {"name": "HSE06 supercell at one k-point, with the atoms held where r²SCAN left them after a search in PBEsol, and corrected for its size", "program": "VASP 6.6.1, with our DFT code for the band gap and the permittivities, and pydefect 0.10.1 for the correction", "known_error": "This sort of defect wasn't checked systematically, but donors' levels deeper than 0.1 eV were 0.3 eV from measured ones on average, and anion vacancies' 0.5 eV; it binds localised holes less deeply than our study in r²SCAN, by up to 2 eV in the widest gaps."}, "notes": ["Charges from +1 to −1 were calculated, in a supercell of 48 atoms whose images lie 10.0 Å apart. There, at one mean-value k-point, away from Γ, VASP relaxed nine defect structures with PBEsol, and then, with r²SCAN, the best at each charge that the defect held. A relaxation stops, often at its first step in the second functional, once it is predicted to gain under 4 meV more in the first or 8 meV in the second, and that gain is counted. One that runs out of steps may have up to 50 meV left. The size correction (after Kumagai and Oba) uses a static permittivity of 11.1 to 15.7 by axis.", "The remaining notes are on the crystal's structure and ground state.", "The gap in r²SCAN is typically 20 to 30% too narrow, by our tests."], "caution": "Some of these results are doubtful; see the notes after them.", "values": {"host_band_gap_eV": 6.36, "stable_charges": [0, -1], "further_charges_may_be_stable": true, "transition_levels": [{"charges": "0/-1", "above_valence_band_eV": 0.69, "below_conduction_band_eV": 5.67}]}, "structure": {"origin_choice": 2, "cell": {"a": 4.076, "c": 5.827}, "sites": [["La", "2c", 0.25, 0.25, 0.2156], ["O", "2a", 0.75, 0.25, 0], ["F", "2b", 0.75, 0.25, 0.5]], "relaxed_in": "r²SCAN", "starting_structure": "a calculated one from the Materials Project"}, "ground_state": {"method": "r²SCAN", "program": "our DFT code", "energy_above_hull_meV_per_atom": 0, "magnetic_order": "none"}, "notes_on_the_results": {"notes": ["VASP then ran HSE06 on three of the defect's structures and on the perfect cell, with the atoms held. Those are the states that were stable in r²SCAN or might become so, and the hybrid hasn't tested any other charge. The valence-band top is the perfect cell's highest level, moved by r²SCAN's step from its k-point to the true top, and the gap of 6.4 eV is HSE06's by our DFT code.", "As the Fermi level rises through the gap, the defect's charge goes from 0 to −1. (0/−1) lies 0.69 eV above the valence-band top and 5.67 eV below the conduction-band bottom. No positive state was found to be stable in the gap (but no starting structure put a second hole into the first one's distortion).", "Counting from the valence-band top, the study from r²SCAN's energies, in the same gap, has (0/−1) at 1.12 eV. That study's energy at a charge of 0 isn't plain r²SCAN's, whose self-interaction tends to spread a carrier. The trapped hole's energy is taken from its orbital, as calculated in the same structure without that carrier.", "At a charge of −1, it has 4 F at 2.54 Å, 4 O at 2.73 Å and 6 La at 2.77 to 2.92 Å. At a charge of 0, with one unpaired electron and 77% of the atoms' spin on one O, it has 4 La at 2.49 to 2.55 Å, 5 O at 2.78 to 2.84 Å and 1 F at 2.78 Å, and one O atom has moved 2.8 Å away from it.", "With self-interaction taken out, the study in r²SCAN traps a hole 1.12 eV from the valence-band top, at a charge of 0. Methods can differ by half an eV or more on such a carrier, even on one structure.", "Much of the conduction-band bottom lies on La, whose 4f levels r²SCAN misplaces, so the defect's levels are less sure than usual.", "Each charge's spin was chosen in PBEsol, at a k-point that splits degenerate levels, so a higher one may be the true one. Only its likeliest places were calculated, so a lower one may have been missed. At a charge of 0 it has pushed one O so far that it may have taken that atom's site, and left that atom as the interstitial. The two may then cost less apart. Only the nearest neighbours are listed, so longer bonds may be left out.", "HSE06 often makes so wide a gap too narrow, by a few tenths of an eV or, in the widest, by over 2 eV, so levels may lie further from one edge or both than is given, and one just inside the true gap may be missed."]}, "run_times": {"this_property": ["Our DFT code, r²SCAN single point (6 atoms, 96 k-points): 8 s on 4 vCPUs (Intel Xeon).", "Our DFT code, HSE06 single point with band energies (6 atoms, 64 k-points, bands at 4 k-points): 23 s on 16 vCPUs (AMD EPYC).", "Our DFT code, r²SCAN single point with band energies (6 atoms, 245 k-points, bands at 4 k-points): 9 s on 4 vCPUs (Intel Xeon).", "Our DFT code, r²SCAN DFPT Γ-point phonons, permittivity and Born charges with their ground state (6 atoms, 96 k-points, further k-points of its own for the field's response): 34 s on 4 vCPUs (Intel Xeon).", "pydefect, finite-size charge corrections, 18 runs: 2 to 3 s each on 4 vCPUs, summing to 41 s.", "Its runs, timed or not, include those on the perfect crystal, and the semilocal search for the defect's structures."]}}